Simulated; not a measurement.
{"formula": "LaAg5Cl8", "space_group": "I-4", "property": "relaxed structure and formation energy", "method": {"name": "r²SCAN", "program": "dft", "known_error": "On oxides and halides in our tests, it missed measured formation enthalpies by 0.07 eV per atom and volumes by 1% on average. Its competing phases and elements may have used any of our builds. Put on one zero, their energies agreed within 0.13 meV per atom in nine of ten, but about one magnetic run in fifty ended in another state."}, "notes": ["The hull is built from a list of measured and predicted phases of these elements, in the same method. Most of those were relaxed by a learned potential and then loosely by DFT, which in a few left the potential's cell as it was.", "In our tests the cohesive energies of 22 transition metals missed by 0.4 eV per atom on average, and a compound carries its elements' errors in proportion.", "A label such as Ag1 counts that element's sites, in the structure's order.", "The formation energy is relative to fcc Ag, double hcp La and Cl₂ molecules.", "Our list of phases has no other structure of this formula, so none was compared.", "r²SCAN puts Cu's and Ag's filled d levels too high, so such a compound's gap is typically 1 to 2 eV too narrow, and can close."], "values": {"formation_energy_eV_per_atom": -1.22, "energy_above_hull_meV_per_atom": 37, "cohesive_energy_eV_per_atom": 3.27, "band_gap_eV": 2.48, "gap_is_direct": false, "least_direct_gap_eV": 2.68, "density_g_per_cm3": 5.0, "volume_Å3_per_atom": 22.83, "magnetic_order": "none", "dimensions_of_bonding": 3, "is_polar": false, "nearest_neighbours_Å": {"Ag–Cl": 2.64, "La–Cl": 2.81}, "neighbours": {"Ag1": "8 Cl (4 at 2.70 and 4 at 3.32 Å)", "Ag2": "6 Cl (4 at 2.64 to 2.70 and 2 at 3.26 to 3.36 Å) [2 more Cl at 3.50 to 3.57 Å]", "La": "8 Cl (4 at 2.81 and 4 at 3.07 Å) [LaCl₈ triangular dodecahedron]", "Cl1": "3 Ag (1 at 2.64, 1 at 2.67 and 1 at 2.70 Å) and 1 La at 3.07 Å", "Cl2": "5 Ag (2 at 2.66 to 2.70 and 3 at 3.26 to 3.36 Å) and 1 La at 2.81 Å"}, "shortest_distances_of_other_pairs_Å": {"Ag–Ag": 3.77}, "lowest_mixture_of_other_formulas": [{"formula": "AgCl", "space_group": "Fm-3m", "share_of_atoms": 0.714, "formation_energy_eV_per_atom": -0.642, "structure_is_from": "the Materials Project"}, {"formula": "LaCl3", "space_group": "P6_3/m", "share_of_atoms": 0.286, "formation_energy_eV_per_atom": -2.794, "structure_is_from": "the Materials Project"}], "energy_above_that_mixture_meV_per_atom": 37}, "structure": {"cell": {"a": 8.767, "c": 8.317}, "sites": [["Ag", "2a", 0, 0, 0], ["Ag", "8g", 0.1188, 0.2465, 0.6498], ["La", "2c", 0, 0.5, 0.25], ["Cl", "8g", 0.0261, 0.3029, 0.9456], ["Cl", "8g", 0.0475, 0.1946, 0.3383]], "relaxed_in": "r²SCAN", "before_relaxation": {"source": "a calculated one from the Alexandria database", "space_group": "I-4", "cell": {"a": 9.09, "c": 8.312}, "sites": [["Ag", "2a", 0, 0, 0], ["Ag", "8g", 0.1344, 0.2513, 0.655], ["La", "2c", 0, 0.5, 0.25], ["Cl", "8g", 0.0128, 0.2965, 0.9432], ["Cl", "8g", 0.0234, 0.206, 0.3459]]}}, "notes_on_the_results": {"notes": ["DFT reaches this structure both by itself and after a learned potential has taken the relaxation's first steps. No distortion of lower symmetry was looked for, except any that an order of spins or orbitals brings, so the crystal may be unstable against one.", "Through its 8 Cl, Ag1 shares faces with 4 Ag, edges with 4 Ag and 4 La, and corners with 4 Ag. Through its 6 Cl, Ag2 shares a face with 1 Ag, edges with 6 Ag and 2 La, and corners with 5 Ag (Ag–Cl–Ag 103 to 158°) and 2 La. Through its 8 Cl, La shares edges with 12 Ag, and corners with 8 Ag.", "No moments survive from a start with parallel spins.", "The band gap is indirect, from the zone-boundary point k = (0.5, 0.5, 0.5) to Γ. The least direct gap lies at Γ. Here k is in the reciprocal axes of the conventional cell."]}, "run_times": {"relaxation_and_ground_state": ["The learned potential PET-MAD, first guess at the structure, which DFT may not use (14 atoms): 11 s on 4 vCPUs (AMD EPYC).", "r²SCAN single point, 3 runs (14 atoms): from 19 s (3×3×3 k-mesh, spin-polarised) to 33 s (108 k-points) on 4 vCPUs (Intel Xeon), summing to 72 s.", "r²SCAN relaxation, 2 runs (14 atoms, 3×3×3 k-mesh): 20 s (5 steps) and 53 s (11 steps) on 4 vCPUs (Intel Xeon).", "r²SCAN single point with band energies, 2 runs (14 atoms, 3×3×3 k-mesh): 22 s (bands at 16 k-points) and 36 s (bands at 44 k-points) on 4 vCPUs (Intel Xeon).", "Together these used 14 vCPU-minutes."]}}